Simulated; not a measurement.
{"series": "dissociative adsorption, as the site's atoms change (reaction: SiHCl₃(g) → SiCl₃* + H*; crystal: Ge; face: (001)-2×1; cover of the other sites: none; site: the two atoms of one dimer)", "what_changes": "the site's atoms", "about": "These values are gathered from the members' own records, and the series may have further members that aren't given here. A pair of members is compared in the methods that have both. The methods disagree on it if two put it in opposite orders, each by more than any stated margin, and it's otherwise too close to tell if one is within that margin. Signs are counted likewise. A percentage is null where the mean size is within the margin. Agreement between methods doesn't show that they're right.", "quantities": [{"quantity": "the barrier from the lowest earlier minimum on the surface to the saddle, in eV"}, {"quantity": "the largest rise on the whole way from the reactants to the products, any desorption included, in eV"}, {"quantity": "the saddle's energy from the gas, in eV"}, {"quantity": "the adsorption energy, in eV", "methods_and_checks": ["Plane-wave PAW DFT on slabs in the DFT code, with no zero-point terms. A learned potential proposed the structures, r²SCAN+rVV10 converged them, and any other method is a single point on those. This sort of step missed our check against measurements. Against 3 measured activation energies of hydrides' and HCl's sticking on Si(001) and Ge(001), with zero-point terms added and the lowest of our mechanisms for each, r²SCAN+rVV10 was off by 0.33 eV on average (98% of their mean size), and too low in each. On the same structures the error was 0.26 eV (77%) in HSE06-D3(BJ), 0.21 eV (62%) in rev-vdW-DF2, 0.19 eV (57%) in RPBE. An apparent activation energy of sticking is only a rough measure of the saddle's energy from the gas. RPBE has no dispersion term, so can put a state that dispersion binds, as it does a large adsorbed molecule, far too high. The methods' agreement is therefore also counted without it."], "members": [{"member": "at the two atoms of one dimer (bare Ge and bare Ge)", "r²SCAN+rVV10": -0.48, "HSE06-D3(BJ)": -0.67, "rev-vdW-DF2": -0.41, "RPBE": 0.38}, {"member": "at the two atoms of one dimer (bare Ge and bare Sn)", "r²SCAN+rVV10": -0.44, "HSE06-D3(BJ)": -0.62, "rev-vdW-DF2": -0.39, "RPBE": 0.27}], "agreement": {"margin": 0.03, "all methods but RPBE": {"on_each_member's_sign": {"agree": 2, "disagree": 0}, "on_each_pair's_order": {"agree": 0, "disagree": 0, "too_close_to_tell": 1}}, "all methods": {"on_each_member's_sign": {"agree": 0, "disagree": 2}, "on_each_pair's_order": {"agree": 0, "disagree": 1}}, "HSE06-D3(BJ) against r²SCAN+rVV10": {"on_each_member's_sign": {"agree": 2, "disagree": 0}, "on_each_pair's_order": {"agree": 1, "disagree": 0}, "mean_difference": -0.185, "mean_absolute_difference_as_percent_of_the_mean_size": 40.2, "mean_absolute_difference_in_changes_between_members_as_percent_of_their_mean_size": 25.0}, "rev-vdW-DF2 against r²SCAN+rVV10": {"on_each_member's_sign": {"agree": 2, "disagree": 0}, "on_each_pair's_order": {"agree": 0, "disagree": 0, "too_close_to_tell": 1}, "mean_difference": 0.06, "mean_absolute_difference_as_percent_of_the_mean_size": 13.0, "mean_absolute_difference_in_changes_between_members_as_percent_of_their_mean_size": 50.0}, "RPBE against r²SCAN+rVV10": {"on_each_member's_sign": {"agree": 0, "disagree": 2}, "on_each_pair's_order": {"agree": 0, "disagree": 1}, "mean_difference": 0.785, "mean_absolute_difference_as_percent_of_the_mean_size": 170.7, "mean_absolute_difference_in_changes_between_members_as_percent_of_their_mean_size": 375.0}}}, {"quantity": "the reaction energy, in eV", "methods_and_checks": ["Plane-wave PAW DFT on slabs in the DFT code, with no zero-point terms. A learned potential proposed the structures, r²SCAN+rVV10 converged them, and any other method is a single point on those. This sort of step missed our check against measurements. Against 3 measured activation energies of hydrides' and HCl's sticking on Si(001) and Ge(001), with zero-point terms added and the lowest of our mechanisms for each, r²SCAN+rVV10 was off by 0.33 eV on average (98% of their mean size), and too low in each. On the same structures the error was 0.26 eV (77%) in HSE06-D3(BJ), 0.21 eV (62%) in rev-vdW-DF2, 0.19 eV (57%) in RPBE. An apparent activation energy of sticking is only a rough measure of the saddle's energy from the gas. RPBE has no dispersion term, so can put a state that dispersion binds, as it does a large adsorbed molecule, far too high. The methods' agreement is therefore also counted without it."], "members": [{"member": "at the two atoms of one dimer (bare Ge and bare Ge)", "r²SCAN+rVV10": -1.76, "HSE06-D3(BJ)": -1.94, "rev-vdW-DF2": -1.42, "RPBE": -0.72}, {"member": "at the two atoms of one dimer (bare Ge and bare Sn)", "r²SCAN+rVV10": -1.4, "HSE06-D3(BJ)": -1.58, "rev-vdW-DF2": -1.07, "RPBE": -0.42}], "agreement": {"margin": 0.03, "all methods but RPBE": {"on_each_member's_sign": {"agree": 2, "disagree": 0}, "on_each_pair's_order": {"agree": 1, "disagree": 0}}, "all methods": {"on_each_member's_sign": {"agree": 2, "disagree": 0}, "on_each_pair's_order": {"agree": 1, "disagree": 0}}, "HSE06-D3(BJ) against r²SCAN+rVV10": {"on_each_member's_sign": {"agree": 2, "disagree": 0}, "on_each_pair's_order": {"agree": 1, "disagree": 0}, "mean_difference": -0.18, "mean_absolute_difference_as_percent_of_the_mean_size": 11.4, "mean_absolute_difference_in_changes_between_members_as_percent_of_their_mean_size": 0.0}, "rev-vdW-DF2 against r²SCAN+rVV10": {"on_each_member's_sign": {"agree": 2, "disagree": 0}, "on_each_pair's_order": {"agree": 1, "disagree": 0}, "mean_difference": 0.335, "mean_absolute_difference_as_percent_of_the_mean_size": 21.2, "mean_absolute_difference_in_changes_between_members_as_percent_of_their_mean_size": 2.8}, "RPBE against r²SCAN+rVV10": {"on_each_member's_sign": {"agree": 2, "disagree": 0}, "on_each_pair's_order": {"agree": 1, "disagree": 0}, "mean_difference": 1.01, "mean_absolute_difference_as_percent_of_the_mean_size": 63.9, "mean_absolute_difference_in_changes_between_members_as_percent_of_their_mean_size": 16.7}}}]}